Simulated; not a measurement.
{"property": "adsorption energy", "adsorbate": "NMe3", "adsorbate_name": "trimethylamine", "adsorbate_formula": "C3H9N", "surface": "bare Cu(111)", "series": ["Adsorption of ammonia and the methylamines on bare Cu(111), changing the number of methyl groups", "Adsorption of NMe3 on the close-packed faces of bare metals, changing the metal", "Adsorption of NMe3 on the metals, nitrides and oxides that meet in selective deposition, changing the surface"], "definition": "The energy of the slab with one adsorbate, less those of the relaxed clean slab and the free adsorbate, so that a negative one means binding. It has no zero-point, thermal or spin–orbit term.", "method": "Plane-wave PAW DFT, with a dipole correction and Gaussian smearing of 0.2 eV, extrapolated to none. r²SCAN+rVV10 relaxed the slabs at a cutoff of 570 eV with a shifted 2×2 mesh, and their energies are single points with a shifted 4×4 mesh. rev-vdW-DF2 and vdW-DF2 each relaxed the lowest structure and its references again, with no search of its own (so a looser form may be lower in it) and with the slab scaled to its own lattice, at 510 eV (570 for vdW-DF2). The free adsorbate is in a box, at Γ with 0.01 eV of smearing, relaxed from a conformer that the learned potential OrbMol chose. The DFT code's cutoffs are the middle of a smooth edge, and its single points have its search for lower electronic states. The slab's runs have no spin.", "slab": "The slab was cut from the bulk crystal, with 4 atomic layers. The lowest 2 are held at the bulk's places. Its cell has 64 Cu, and one adsorbate on one side, which is 1.14 per nm².", "search": "The learned potential PET-MAD with D3 and another learned potential proposed poses from 240 starts and 48 further moves. DFT took a few steps in 8 trials, and went on to relax 4. The search was for the whole molecule, and didn't look for its reactions, whose products may lie much lower. Starts were put in contact, so a barrier may lie between the gas and a structure here.", "known_errors": "Against 16 measured energies of NH₃ and small organic molecules on Cu, Ag, Au and Pt, r²SCAN+rVV10 failed our check. It missed them by 0.22 eV on average (31% of their mean), always binding too strongly, and changes between like cases by 0.22 eV (42%). The other methods' errors in the energies were 11% in rev-vdW-DF2, 34% in vdW-DF2 and 55% in RPBE (4 cases). Against the RPA on its own structures, on Cu, Ru, Mo and TiN, r²SCAN+rVV10 bound molecules more strongly by 0.42 eV on average (44%, in 38 cases), and atoms and radicals by 0.45 eV (12%, in 17). rev-vdW-DF2 did so by 21% and 13%. In 70 random cases, two searches that were at least as thorough as this one differed by over 0.05 eV in five (by up to 1.2 eV, or about 50%), and in a sixth only one of them found a minimum with the molecule whole. So a lower structure is missed in a few per cent or more. In 25 cases, 1.3 to 2 times the area moved the energy by 0.02 eV on average (1%), and 0.19 at most. On ten metallic faces two more held layers moved CO's and O's energies by 0.06 eV on average (2%), and by 0.13 at most.", "adsorption_energy_eV": {"r²SCAN+rVV10": -1.04, "rev-vdW-DF2": -0.82, "vdW-DF2": -0.62}, "agreement": "The 3 functionals agree on the sign. They span 0.42 eV, or 40% of r²SCAN+rVV10's value.", "log10_of_the_desorption_rate_per_s": {"about": "Only an estimate, which takes the binding energy for the barrier. Its prefactor of 1e16 per second is assumed, and could be off by two or three powers of ten. Each 0.1 eV of error in the energy is about another, and r²SCAN+rVV10 mostly binds too strongly, so the true rate is probably higher, and may lie outside the range. A reaction may come first.", "150 °C": {"r²SCAN+rVV10": 4, "range_over_the_functionals": [4, 9]}, "300 °C": {"r²SCAN+rVV10": 7, "range_over_the_functionals": [7, 11]}}, "in_r²SCAN+rVV10": {"geometry": {"about": "A bond here is a distance within 0.4 Å of the sum of two covalent radii, or 0.3 Å with H.", "binding": "Its N is bonded to 1 Cu of the surface.", "bonds_to_the_surface": {"adsorbate N (which had bonds to 3 C) to surface Cu": {"ang": [2.19], "bond_index_ICOBI": [0.17]}}, "height_of_its_lowest_N_over_the_outermost_Cu_ang": 2.4, "its_most_changed_bonds_free_and_adsorbed_ang": {"C–N": [[1.449, 1.472], [1.449, 1.472], [1.45, 1.472]]}, "angles_free_and_adsorbed_deg": {"at its bonded N": [[110.8, 110.8, 110.8], [108.5, 108.5, 108.5]]}, "largest_move_in_the_slab_but_for_H_ang": {"Cu": 0.21}, "shortest_distance_to_its_periodic_images_ang": 5.9}, "parts_of_the_energy_eV": {"straining_the_slab": 0.11, "straining_the_adsorbate": 0.04, "between_its_periodic_images_without_the_slab": 0.0, "joining_the_two_in_those_shapes": -1.19}, "rVV10's_term_within_the_whole_eV": -0.42, "bader_charges_e": {"net_on_the_adsorbate's_atoms": 0.04, "at_its_closest_bonds_before_and_after": {"adsorbate N (which had bonds to 3 C)": [-1.03, -1.03], "surface Cu": [-0.03, 0.16]}}, "dipole_of_the_free_adsorbate_debye": 0.49, "work_function_clean_and_covered_eV": [4.93, 3.72], "d_band_centre_of_the_clean_site_from_the_fermi_level_eV": {"Cu": -2.61}, "other_relaxed_structures": [{"binding": "Its H is near enough to the surface's Cu for a long or partial bond.", "closest_bonds": ["adsorbate H (which had bonds to 1 C) to surface Cu, 2.13 Å"], "energy_from_the_same_zero_eV": -0.64}], "structure": {"about": "In Å, from the slab's nearest atom, with z along the outward normal.", "cell_ang": [[10.07, 0.0, 0.0], [-5.035, 8.721, 0.0], [0.0, 0.0, 27.0]], "adsorbate": ["C 1.14 0.77 2.70", "N 0.00 0.00 2.19", "C 0.09 -1.37 2.70", "C -1.24 0.61 2.70", "H 2.07 0.32 2.35", "H 1.09 1.80 2.34", "H 1.14 0.78 3.80", "H -0.76 -1.96 2.35", "H 0.09 -1.37 3.80", "H 1.01 -1.84 2.34", "H -1.32 1.64 2.34", "H -1.24 0.61 3.80", "H -2.10 0.05 2.34"], "nearest_atoms_of_the_slab": ["Cu 0.00 0.00 0.00", "Cu -2.54 -0.01 -0.24", "Cu 1.26 2.20 -0.24", "Cu 1.28 -2.20 -0.24", "Cu -1.27 2.21 -0.24", "Cu -1.28 -2.20 -0.24", "Cu 2.54 -0.01 -0.24", "Cu -3.78 2.18 -0.22", "Cu 0.00 -4.36 -0.22", "Cu 3.78 2.18 -0.22", "Cu -3.78 -2.18 -0.21", "Cu 0.00 4.37 -0.21", "Cu 3.78 -2.18 -0.21", "Cu 2.52 4.36 -0.21", "Cu -5.04 0.00 -0.21", "Cu 2.51 -4.36 -0.21"]}}, "as_the_other_functionals_relaxed_it": {"rev-vdW-DF2": {"lattice_longer_by_percent": 1.3, "bond_from_its_N_to_Cu_ang": 2.24}, "vdW-DF2": {"lattice_longer_by_percent": 5.4, "binding": "Its N is near enough to the surface's Cu for a long or partial bond.", "distance_from_its_N_to_Cu_ang": 2.44}}, "orbital_levels_from_the_vacuum_eV": {"about": "An empty level within 1.2 eV of the vacuum is left out.", "r²SCAN+rVV10": {"free_adsorbate": {"highest_filled": -5.11}}}, "runs_below": "They are those on the slab with its adsorbate, and any that ran out of memory. The references' had like inputs, and are left out with their warnings. The first steps were stopped after six on purpose, which the DFT code can call a failure.", "run_times": ["relaxations with a learned potential, and not DFT (77 atoms): 18 s on one shared H100.", "search for poses with the learned potential PET-MAD-S 1.6.0 and D3 (77 atoms): 1,181 s on 16 vCPUs (AMD EPYC).", "r²SCAN+rVV10 first steps from several poses in the DFT code, 2 runs (77 atoms): 842 to 879 s each on 8 vCPUs (AMD EPYC).", "r²SCAN+rVV10 relaxation, 4 runs (77 atoms): 84 to 522 s each on 8 vCPUs (AMD EPYC).", "r²SCAN+rVV10 single point, 2 runs (77 atoms): 273 to 755 s each on 16 vCPUs (AMD EPYC).", "rev-vdW-DF2 relaxation (77 atoms): 297 s on 8 vCPUs (AMD EPYC).", "rev-vdW-DF2 single point (77 atoms): 73 s on 16 vCPUs (AMD EPYC).", "vdW-DF2 relaxation (77 atoms): 242 s on 8 vCPUs (AMD EPYC).", "vdW-DF2 single point (77 atoms): 111 s on 16 vCPUs (AMD EPYC)."]}